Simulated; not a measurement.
{"series": "Core levels after adsorption of the compounds MCl4 on Si(100)-(2×1), with one H on each dimer atom", "what_changes": "the central atom M", "about": "These values are gathered from the members' own records, and the series may have further members that aren't given here. A pair of members is compared in the methods that have both. The methods disagree on it if two put it in opposite orders, each by more than any stated margin, and it's otherwise too close to tell if one is within that margin. Signs are counted likewise. A percentage is null where the mean size is within the margin. Agreement between methods doesn't show that they're right.", "quantities": [{"quantity": "shift of the named atom's line from the free molecule's, in eV", "methods_and_checks": ["Plane-wave PAW DFT in VASP 6.6.1, as the difference of total energies with and without a core hole, corrected on a surface for the hole's periodic images. Each functional takes the same structure, which r²SCAN+rVV10 in our DFT code relaxed, mostly from a learned potential's proposal. Each element's binding energies are tied to one measured line, so the functionals' agreement on their size shows little, and it's their changes between members that test them. The runs have a frozen core, and on our test molecules r²SCAN's 2p shifts of Al, Si, P and S were on average 6 to 7% larger than all-electron PySCF's, by up to 0.6 eV, and some metals' were off by as large a share or more. A small shift whose initial- and final-state parts nearly cancel can be off by a larger one. A member with unlike atoms of an element gives the sort that its note names. Unless the quantity names an element, that atom can be of another element from one member to the next, as the one that binds comes first. Outside metals each face has its own zero, its vacuum level, so a change of binding energy between faces includes that of their potentials, and spectra wouldn't show it as it stands. Members can differ in their site and coverage, and their own records have the known errors."], "members": [{"member": "ZrCl4", "note": "3d5/2 of Zr in ZrCl4, bonded to 4 Cl and H; counted from free ZrCl4's Zr bonded to 4 Cl; its own record has a doubt; its sort is unchecked against measurements. Its energy was slow to settle, probably as electrons drifted into a level that the hole pulls down, so every functional's value may include some or all of that transfer. Its values, but for PBEsol's, are from a second start, which stops sooner, with less transfer of electrons, and where a transfer is real the first may be the better.", "HSE06": -1.87, "PBEsol": -1.93}, {"member": "HfCl4", "note": "4f7/2 of Hf in HfCl4, bonded to 4 Cl and H; counted from free HfCl4's Hf bonded to 4 Cl; its own record has a doubt; its sort is unchecked against measurements. Its energy was slow to settle, probably as electrons drifted into a level that the hole pulls down, so every functional's value may include some or all of that transfer.", "r²SCAN": -1.8, "HSE06": -1.79}]}, {"quantity": "Cl 2p3/2 binding energy from the clean face's vacuum level, in eV", "methods_and_checks": ["Plane-wave PAW DFT in VASP 6.6.1, as the difference of total energies with and without a core hole, corrected on a surface for the hole's periodic images. Each functional takes the same structure, which r²SCAN+rVV10 in our DFT code relaxed, mostly from a learned potential's proposal. Each element's binding energies are tied to one measured line, so the functionals' agreement on their size shows little, and it's their changes between members that test them. The runs have a frozen core, and on our test molecules r²SCAN's 2p shifts of Al, Si, P and S were on average 6 to 7% larger than all-electron PySCF's, by up to 0.6 eV, and some metals' were off by as large a share or more. A small shift whose initial- and final-state parts nearly cancel can be off by a larger one. A member with unlike atoms of an element gives the sort that its note names. Unless the quantity names an element, that atom can be of another element from one member to the next, as the one that binds comes first. Outside metals each face has its own zero, its vacuum level, so a change of binding energy between faces includes that of their potentials, and spectra wouldn't show it as it stands. Members can differ in their site and coverage, and their own records have the known errors."], "members": [{"member": "ZrCl4", "note": "2p3/2 of Cl in ZrCl4, bonded to Zr; its sort is unchecked against measurements", "r²SCAN": 204.25, "HSE06": 204.26, "PBEsol": 204.22}, {"member": "HfCl4", "note": "2p3/2 of Cl in HfCl4, bonded to Hf; its sort is unchecked against measurements", "r²SCAN": 204.37, "HSE06": 204.39, "PBEsol": 204.34}], "agreement": {"margin": 0.1, "all methods": {"on_each_member's_sign": {"agree": 2, "disagree": 0}, "on_each_pair's_order": {"agree": 1, "disagree": 0}}, "HSE06 against r²SCAN": {"on_each_member's_sign": {"agree": 2, "disagree": 0}, "on_each_pair's_order": {"agree": 1, "disagree": 0}, "mean_difference": 0.015, "mean_absolute_difference_as_percent_of_the_mean_size": 0.0, "mean_absolute_difference_in_changes_between_members_as_percent_of_their_mean_size": 8.3}, "PBEsol against r²SCAN": {"on_each_member's_sign": {"agree": 2, "disagree": 0}, "on_each_pair's_order": {"agree": 1, "disagree": 0}, "mean_difference": -0.03, "mean_absolute_difference_as_percent_of_the_mean_size": 0.0, "mean_absolute_difference_in_changes_between_members_as_percent_of_their_mean_size": 0.0}}}]}